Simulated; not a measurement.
{"formula": "K2Ru(NO)(NO2)2Cl3", "space_group": "P2_1/m", "property": "refractive index and optical absorption", "method": {"name": "r²SCAN by independent particles, moved to HSE06's gap, without excitons, local fields, phonons or spin–orbit coupling", "program": "dft", "known_error": "In our tests on 54 crystals with direct gaps over 1.2 eV, it missed the refractive index measured below the gap by 3% on average, while Abbe numbers were about a quarter too high, and absorption near the edge was often only half the measured."}, "notes": ["If this gap lies between the filled and the empty d levels of Ru, excitations within that shell can absorb light far below it.", "The onsets share the error of HSE06's gap. In our tests on 13 compounds of Ru, Rh or Os without moments, to which it gave under 2.3 eV, HSE06's gap was always wider than the measured one, by 0.35 eV on average.", "Coordinates of k are in the reciprocal axes of the conventional cell.", "The remaining notes are on the crystal's structure and ground state.", "The gap in r²SCAN is typically 20 to 30% too narrow, by our tests."], "values": {"refractive_index_at_long_wavelengths": 1.89, "electronic_permittivity": 3.56, "refractive_index_at_589_nm": 1.97, "refractive_index_at_589_nm_by_polarisation": {"at 6° from a": 1.8, "along b": 1.84, "nearly perpendicular to the ab plane": 2.24}, "birefringence_at_long_wavelengths": 0.37, "birefringence_at_589_nm": 0.439, "abbe_number": 14, "onset_of_direct_absorption_at_1_per_μm_eV": 3.64, "onset_above_band_gap_eV": 0.12, "onset_of_direct_absorption_at_10_per_μm_eV": 4.05, "direct_absorption_at_589_nm_per_μm": 0, "efficiency_of_an_ideal_solar_cell_0.5_μm_thick_by_direct_absorption_percent": 0.6}, "structure": {"cell": {"a": 6.897, "b": 7.653, "c": 10.322, "beta": 102.59}, "sites": [["K", "2e", 0.1047, 0.25, 0.1308], ["K", "2e", 0.7152, 0.25, 0.469], ["Ru", "2e", 0.385, 0.25, 0.7642], ["N", "2e", 0.5014, 0.25, 0.9311], ["N", "4f", 0.1953, 0.0565, 0.803], ["Cl", "2e", 0.208, 0.25, 0.5441], ["Cl", "4f", 0.4, 0.5258, 0.294], ["O", "2e", 0.5629, 0.25, 0.0434], ["O", "4f", 0.1304, 0.5561, 0.7206], ["O", "4f", 0.1542, 0.0526, 0.9141]], "relaxed_in": "r²SCAN", "starting_structure": "a measured one from the Crystallography Open Database"}, "ground_state": {"method": "r²SCAN", "program": "dft", "energy_above_hull_meV_per_atom": 37, "magnetic_order": "none"}, "notes_on_the_results": {"notes": ["Every transition is moved up by 1.08 eV, which makes the least direct gap 3.60 eV, as in HSE06. The band gap in HSE06 is 3.52 eV, and without phonons nothing is absorbed between the two.", "The transition across r²SCAN's least direct gap, at a point near k = (0.5, 0.17, −0.5), is weak: its Kane energy 2|p|²/m is 0.01 eV, as a mean over polarisations. The first transition at that point whose mean Kane energy is 1 eV or more lies 0.88 eV higher.", "Some polarisation reaches 1 per μm at 3.61 eV, and at 4.05 eV all of them do, a spread of 0.44 eV. The first polarisation lies at 38° from a and the last at 15° from a, 52° apart. In between, the strongest absorption falls back to 0.20 per μm, at 3.93 eV.", "Up to 11 eV, the mean ε₂, smoothed by 0.1 eV, has 5 peaks, of which the lowest in energy and the most prominent are 4.2 at 4.2 eV, 5.1 at 4.5 eV, 6.2 at 5.3 eV and 5.0 at 6.5 eV.", "The remaining notes are on the crystal's structure and ground state.", "The crystal's relaxation began in space group P-1 with 28 atoms in the primitive cell, and ended within 0.03 Å of the higher symmetry of space group P2_1/m."]}, "run_times": {"this_property": ["HSE06 single point with band energies (28 atoms, 18 k-points, bands at 8 k-points): 39 s on 32 vCPUs (AMD EPYC).", "r²SCAN single point with independent-particle optics, 2 runs (28 atoms, 36 k-points): 22 s (1 k-point for the optics, 60 empty bands) and 5.8 min (114 empty bands, k·p interpolation between the k-points) on 16 vCPUs (AMD EPYC).", "Together these used 2.0 vCPU-hours."]}}